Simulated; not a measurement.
{"formula": "Sr3Zn2Al2", "space_group": "Pbcm", "property": "Bader charges", "method": {"name": "r²SCAN, with Bader's analysis of the density", "program": "our DFT code", "known_error": "In our tests on over 100 crystals, our DFT code's and VASP's mean charges of an element differed by 0.01 e in the median, and by about 0.3 e at most, in perchlorates, where our DFT code's match a calculation with all the electrons."}, "notes": ["Sites are numbered by element in the order of the structure's list, and are given only where an element's atoms differ by 0.05 e or more.", "A Bader charge is not an oxidation state: in a salt it's usually smaller, and in an alloy it also counts how the atoms share the space.", "Our own script averages the atoms' charges, and gives any maximum of the density on a bond between two like atoms of a non-metal or metalloid to those atoms.", "Electrons between the atoms, as in an electride, count as an atom's unless the density has a maximum there."], "structure": {"cell": {"a": 6.245, "b": 8.701, "c": 14.508}, "sites": [["Sr", "4d", 0.1549, 0.2406, 0.25], ["Sr", "8e", 0.371, 0.6136, 0.6023], ["Zn", "8e", 0.1196, 0.5333, 0.09], ["Al", "4c", 0.1144, 0.25, 0], ["Al", "4d", 0.3231, 0.5913, 0.25]], "relaxed_in": "r²SCAN", "starting_structure": "a calculated one from the Alexandria database"}, "values": {"mean_charges_e": {"Sr": 1.26, "Zn": -1.04, "Al": -0.84}, "charges_of_unlike_sites_e": {"Al1": -0.54, "Al2": -1.14}, "mean_basin_volumes_Å3": {"Sr": 22.5, "Zn": 29.6, "Al": 35.1}}, "ground_state": {"method": "r²SCAN", "program": "our DFT code", "energy_above_hull_meV_per_atom": 43, "magnetic_order": "none"}, "run_times": {"this_property": ["Our DFT code, r²SCAN single point with Bader charges (28 atoms, 120 k-points): 25 s on 16 vCPUs (AMD EPYC)."]}}